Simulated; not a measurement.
{"formula": "Ba2PuO3", "space_group": "Cmc2_1", "property": "refractive index and optical absorption", "method": {"name": "r²SCAN by independent particles, moved to HSE06's gap, without excitons, local fields, phonons or spin–orbit coupling", "program": "dft", "known_error": "We have no test on magnets, and in our tests on 54 other crystals with direct gaps over 1.2 eV, it missed the refractive index measured below the gap by 3% on average."}, "notes": ["Spin–orbit coupling, which is left out, splits a partly filled f shell, and may change the gap and this spectrum markedly.", "The onsets share the error of HSE06's gap. We have no test on such magnets, and in our tests on four magnetic dioxides of actinides HSE06 missed the measured gap by 0.3 eV on average.", "The remaining notes are on the crystal's structure and ground state.", "A partly filled 5f shell has several states in r²SCAN, and a calculation can end in one that is up to 0.1 eV per atom above the lowest, with another gap and another ranking of the magnetic orders.", "r²SCAN puts the filled 5f levels of plutonium too high and the empty ones too low, so the real gap may be much wider than r²SCAN's, as it was by 1.5 to 2 eV in our tests of three dioxides.", "With spin–orbit coupling a gap in r²SCAN is usually too narrow, so it needn't be nearer the real one than the gap without.", "r²SCAN can choose the wrong magnetic order, or give one to a crystal that really has none."], "caution": "Some of these results are doubtful; see the notes after them.", "values": {"refractive_index_at_long_wavelengths": 2.46, "electronic_permittivity": 6.07, "refractive_index_at_589_nm": 2.34, "refractive_index_at_589_nm_by_polarisation": {"along a": 2.49, "along b": 2.39, "along c": 2.15}, "birefringence_at_long_wavelengths": 0.234, "birefringence_at_589_nm": 0.34, "abbe_number": null, "onset_of_direct_absorption_at_1_per_μm_eV": 1.27, "onset_above_band_gap_eV": 0.27, "onset_of_direct_absorption_at_10_per_μm_eV": 1.56, "direct_absorption_at_589_nm_per_μm": 22, "efficiency_of_an_ideal_solar_cell_0.5_μm_thick_by_direct_absorption_percent": 24.3}, "structure": {"cell": {"a": 13.368, "b": 6.874, "c": 6.035}, "sites": [["Ba", "8b", 0.1571, 0.1852, 0], ["Pu", "4a", 0, 0.3032, 0.4912], ["O", "4a", 0, 0.3952, 0.1398], ["O", "8b", 0.1599, 0.195, 0.5453]], "relaxed_in": "r²SCAN", "starting_structure": "a calculated one from the Alexandria database"}, "ground_state": {"method": "r²SCAN", "program": "dft", "energy_above_hull_meV_per_atom": 61, "magnetic_order": "antiferromagnetic"}, "notes_on_the_results": {"notes": ["Every transition is moved up by 0.71 eV, which makes the least direct gap 1.21 eV, as in HSE06. The band gap in HSE06 is 1.01 eV, and without phonons nothing is absorbed between the two.", "The transition across r²SCAN's least direct gap is forbidden or nearly so: its Kane energy 2|p|²/m is under 0.01 eV. No transition at that point up to 3.0 eV higher has a mean Kane energy of 1 eV.", "Some polarisation reaches 1 per μm at 1.23 eV, and at 1.36 eV all of them do, a spread of 0.13 eV. By axis, it is first reached at 1.23 eV along a, 1.29 eV along b and 1.36 eV along c.", "Up to 8 eV, the mean ε₂, smoothed by 0.1 eV, has a peak of 5.3 at 1.9 eV.", "Light of 589 nm lies above the direct gap, so the index there is the real part of a complex one, which we haven't tested and which can change fast with the wavelength. The mean index doesn't rise from 656 nm to 486, where it is 2.63 and 2.09, so it has no Abbe number.", "Sunlight (AM1.5G) offers 47.9 mA/cm² above the band gap of 1.01 eV, of which a film 500 nm thick on a mirror, with no reflection at its front, absorbs 37.2 by direct transitions. With only the radiative loss of a perfect absorber with that gap, a film's efficiency would be 24.3%. That is as uncertain as the absorption near the edge.", "The shift exceeds the gap that it corrects, so the strength of the absorption near the edge is uncertain. Where that absorption is strong, the index is uncertain too, even at long wavelengths. In a magnet one shift for all transitions is crude, and those within an ion's own shell, which colour many such crystals, are missing. Its magnetic order, with its orbitals, has less symmetry than the given structure, and so adds to any difference between polarisations. Domains, or warmth, would average that part out. With Pu, spin–orbit coupling could lower the edge by anything from almost nothing to about 1.2 eV, and no value from this spectrum is corrected for that. If p, d or f levels of Pu form a band edge, spin–orbit coupling mixes them, which can brighten a weak or forbidden transition, though not one that parity forbids, and can shrink the spread between polarisations. r²SCAN misplaces the f levels of Pu, so the transitions from or to them are unreliable.", "The order of its spins splits polarisations that the given structure makes alike, so the spread of the onsets is unsure, and the birefringence may owe something to that order.", "The remaining notes are on the crystal's structure and ground state.", "The ground state's moments on plutonium are the spins alone, without the orbital moments that spin–orbit coupling brings. The real moments on plutonium, and their order, may be quite different, or they may vanish."]}, "run_times": {"this_property": ["HSE06 single point with band energies (24 atoms, 18 k-points, bands at 7 k-points, spin-polarised): 43 min on 16 vCPUs (Intel Xeon).", "HSE06 single point with band energies (24 atoms, 18 k-points, bands at 7 k-points, spin-polarised): 17 min on 32 vCPUs (Intel Xeon).", "PBEsol+U single point, 2 runs (24 atoms, 9 k-points, spin-polarised): 38 to 72 s each on 4 vCPUs (Intel Xeon).", "PBEsol+U search for the lowest filling of the orbitals (24 atoms, 9 k-points, spin-polarised, light settings): 53 s on 4 vCPUs (Intel Xeon).", "r²SCAN single point with independent-particle optics, 2 runs (24 atoms, 80 k-points, spin-polarised): 3.9 min (1 k-point for the optics, 123 empty bands) and 1.9 h (191 empty bands, k·p interpolation between the k-points) on 16 vCPUs (Intel Xeon).", "Together these used 52 vCPU-hours."]}}